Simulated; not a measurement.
{"formula": "Cd4TeSeS2", "space_group": "I-42m", "property": "surface energy and band edges", "of": {"face": "(0 0 1)", "terminations": ["half a plane of Cd, with 2 S at 1.38 Å beneath it as cut", "half a plane of Cd, with TeSe at 1.64 Å beneath it as cut"]}, "method": {"name": "r²SCAN+rVV10 on a slab, with HSE06 for the band edges that are marked so", "program": "dft", "known_error": "In our tests on ten faces, ionisation energies were on average 0.4 eV off in HSE06 and 0.8 in r²SCAN, and up to 1.1 and 1.7 too low (MgO), and seven faces' affinities 0.3 and 0.4 eV off on average, and up to 0.9 and 1.2; the surface energy is untested."}, "notes": ["The cut leaves half of one plane on each side, and a face that ends in a whole plane can have very different values.", "The cut breaks 5.4 Cd–S (2.56 Å), 2.7 Cd–Se (2.63 Å) and 2.7 Cd–Te (2.78 Å) bonds per nm², for the two new faces together.", "The slab's two sides differ, so its energy and stress are their means, and any pair of numbers is in the order of the terminations.", "The slab is bare and stoichiometric. A learned potential (PET-OMat) chose its cut and starting positions, from which r²SCAN+rVV10 relaxed it, with its middle held. A reconstruction may have been missed.", "The remaining notes are on the crystal's structure and ground state.", "Without spin–orbit coupling, a narrow gap in r²SCAN+rVV10 of a compound of Sb, Te, Hg or Tl can be too wide as well as too narrow.", "With spin–orbit coupling a gap in r²SCAN+rVV10 is usually too narrow, so it needn't be nearer the real one than the gap without."], "caution": "Some of these results are doubtful; see the notes after them.", "values": {"mean_surface_energy_J_per_m2": 0.58, "ionisation_energy_eV": [5.66, 5.5], "electron_affinity_eV": [4.57, 4.41], "ionisation_energy_hse06_eV": [5.93, 5.77], "electron_affinity_hse06_eV": [4.34, 4.17], "mean_tensile_surface_stress_averaged_over_directions_N_per_m": 0.0, "outer_atoms_move_out_from_slab_middle_A": [{"Cd": -1.17}, {"Cd": -1.43}]}, "structure": {"cell": {"a": 6.09, "c": 12.104}, "sites": [["Cd", "8i", 0.2392, 0.2392, 0.3644], ["Te", "2a", 0, 0, 0], ["Se", "2b", 0, 0, 0.5], ["S", "4d", 0, 0.5, 0.25]], "relaxed_in": "r²SCAN+rVV10", "starting_structure": "a calculated one from the Alexandria database", "slab": {"atoms": 32, "thickness_A": 24.2, "surface_cell": {"a": 6.09, "b": 6.09, "gamma": 90.0}}}, "ground_state": {"method": "r²SCAN+rVV10", "program": "dft", "energy_above_hull_meV_per_atom": 24, "magnetic_order": "none"}, "notes_on_the_results": {"notes": ["Relaxing moves Cd atoms by up to 1.4 Å, so the values are of a face that has rearranged, and may no longer end as it was cut.", "The values leave out spin–orbit coupling, which takes the crystal's gap from 1.09 to 0.95 eV, and can move both band edges."]}, "run_times": {"this_property": ["The learned potential PET-OMat, first guess at the structure, which DFT may not use (8 atoms): 20 s on 4 vCPUs (AMD EPYC).", "The learned potential PET-OMat, screening and relaxations of candidate slabs, 3 runs (at most 128 atoms): from 57 s (1 face) to 4.0 min (13 faces) on 16 vCPUs, summing to 6.7 min.", "r²SCAN+rVV10 relaxation in a fixed cell, 4 runs (cell with vacuum): from 43 s (24 atoms, 9 k-points, 4 steps) to 5.0 min (40 atoms, 9 k-points, 5 steps) on 4 vCPUs, summing to 12 min.", "r²SCAN+rVV10 relaxation in a fixed cell, 2 runs (9 k-points, cell with vacuum): 31 s (24 atoms, 6 steps) and 45 s (32 atoms, 5 steps) on 16 vCPUs (AMD EPYC).", "r²SCAN+rVV10 single point, 12 runs: from 7 s (8 atoms, 54 k-points) to 3.3 min (64 atoms, 8 k-points, cell with vacuum) on 4 vCPUs, summing to 13 min.", "r²SCAN+rVV10 single point, 2 runs (16 k-points, cell with vacuum): 26 s (32 atoms) and 29 s (24 atoms) on 16 vCPUs (AMD EPYC).", "r²SCAN+rVV10 single point with band energies, 3 runs (cell with vacuum): from 45 s (32 atoms, 16 k-points, bands at 13 k-points) to 3.5 min (64 atoms, 8 k-points, bands at 14 k-points) on 16 vCPUs (AMD EPYC), summing to 5.5 min.", "r²SCAN+rVV10 single point with band energies, 2 runs (8 atoms, bands at 1 k-point): 3 s (32 k-points) and 13 s (75 k-points) on 4 vCPUs (AMD EPYC).", "HSE06 single point (8 atoms, 75 k-points): 25 s on 16 vCPUs (AMD EPYC).", "HSE06 single point, 3 runs (cell with vacuum): from 4.6 min (24 atoms, 4 k-points) to 81 min (40 atoms, 2 k-points) on 16 vCPUs (AMD EPYC), summing to 92 min.", "Together these used 30 vCPU-hours.", "These runs were for 3 cuts of its faces together."]}}